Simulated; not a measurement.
{"material": "amorphous La₅₃Al₂₉Sr₁₈ oxide", "nominal_atomic_percent": {"Al": 12.03, "La": 21.99, "O": 58.51, "Sr": 7.47}, "how_its_cells_were_made": "The learned potential PET-MAD-S 1.6 cooled 6 melts of about 100 atoms (starting temperature 3700 to 4400 K) at 81 to 96 K/ps, with its pressure corrected to DFT's, to 45% of their starting temperature, and then to 300 K in a few ps. VASP, in r²SCAN+rVV10 without spin, then relaxed each glass's atoms and volume at 0 K. Springs kept the hot anions from pairing. So fast a quench leaves more disorder than a real glass has, and the composition may really crystallise or unmix.", "cell": "Number 5 of 6. One cell's values scatter about the glass's.", "atoms_in_the_cell": {"Al": 12, "La": 22, "O": 58, "Sr": 7}, "structure": {"method": "A learned potential's quench, last relaxed in r²SCAN+rVV10 by our DFT code.", "cubic_cell_side_angstrom": 11.663, "positions_angstrom": {"Al": [[1.43, 10.44, 11.25], [4.1, 7.76, 3.69], [3.89, 7.15, 0.8], [5.69, 11.32, 8.98], [4.52, 0.42, 6.32], [7.35, 3.89, 4.85], [11.26, 8.92, 10.24], [1.6, 2.8, 4.08], [4.26, 4.55, 4.39], [2.91, 3.18, 6.87], [11.63, 3.82, 0.13], [6.1, 2.26, 11.38]], "La": [[9.76, 2.74, 3.03], [9.17, 2.48, 10.25], [6.46, 4.82, 1.49], [6.38, 7.49, 9.82], [1.78, 5.28, 2.3], [4.76, 10.19, 0.16], [5.0, 6.55, 6.66], [2.45, 1.6, 9.57], [8.45, 10.62, 11.22], [5.78, 3.3, 8.42], [8.03, 1.32, 6.34], [10.01, 6.2, 3.82], [9.73, 10.47, 4.24], [6.76, 0.54, 2.65], [0.67, 8.57, 2.06], [9.64, 8.09, 7.14], [9.64, 6.26, 0.24], [0.83, 0.15, 5.48], [2.75, 9.97, 7.94], [6.66, 9.65, 5.96], [7.27, 8.27, 2.56], [10.63, 11.43, 8.24]], "O": [[9.84, 9.4, 9.33], [6.49, 10.0, 9.87], [2.65, 8.69, 3.82], [4.39, 7.82, 10.92], [0.5, 6.8, 3.56], [1.17, 9.61, 9.7], [9.67, 7.88, 1.98], [10.34, 1.2, 5.18], [3.56, 6.14, 4.16], [6.97, 3.52, 6.53], [11.38, 5.17, 1.26], [5.99, 4.73, 4.06], [6.91, 9.93, 1.15], [9.05, 8.1, 4.93], [0.2, 3.82, 3.84], [0.24, 10.46, 3.39], [7.03, 7.75, 7.49], [3.98, 1.82, 7.31], [9.22, 0.39, 2.41], [1.55, 0.51, 11.33], [5.27, 5.63, 8.82], [4.23, 5.42, 0.98], [10.0, 0.4, 10.38], [5.04, 10.73, 7.42], [1.24, 0.34, 7.95], [7.45, 10.19, 3.83], [7.11, 0.84, 11.43], [4.51, 2.53, 10.57], [8.66, 4.94, 2.18], [10.57, 2.56, 0.73], [5.9, 0.42, 5.26], [4.04, 11.33, 9.75], [7.33, 6.79, 0.18], [2.31, 3.82, 8.4], [7.05, 3.58, 10.66], [11.12, 6.27, 6.85], [4.8, 7.97, 2.07], [5.52, 8.04, 4.7], [1.71, 3.63, 0.01], [1.62, 2.61, 5.83], [9.69, 2.02, 7.97], [8.75, 10.66, 6.6], [7.63, 2.36, 4.01], [3.15, 3.5, 3.5], [9.05, 4.38, 4.97], [2.15, 7.09, 0.97], [4.04, 4.31, 6.13], [4.61, 0.11, 1.8], [10.77, 4.29, 10.3], [3.2, 7.81, 7.24], [1.53, 1.31, 3.2], [6.65, 1.07, 8.47], [11.61, 9.68, 6.5], [11.15, 7.22, 10.34], [11.42, 9.86, 0.11], [2.45, 9.9, 0.88], [3.08, 11.27, 5.71], [5.82, 2.65, 1.41]], "Sr": [[0.49, 5.65, 8.92], [10.89, 3.57, 6.34], [3.49, 4.93, 10.43], [2.96, 10.91, 3.22], [3.36, 2.15, 1.33], [11.46, 0.44, 1.38], [1.34, 7.66, 5.61]]}}, "density": {"method": "The volume that VASP's r²SCAN+rVV10 gave after the learned potential's quench.", "known_error": "It was 4% from the measured density (root mean square) in 45 oxide glasses and dense films.", "g_per_cm3": 5.15}, "thermal_conductivity": {"method": "Calculated by the harmonic theory of Allen and Feldman, in r²SCAN+rVV10 without spin, by our plane-wave PAW DFT code. That relaxed the cell's atoms again at its volume, to 0.003 eV/Å, and found its force constants by perturbation theory, at 500 eV and Γ. They were interpolated to 4×4×4 wavevectors, with the long-ranged forces of the Born charges. A mode's diffusivity sums its couplings to the others by the heat flux, and we gave that sum's delta function a Gaussian's standard deviation of 0.92 meV, which is four spacings of the lower half of the modes. The modes have Bose–Einstein statistics, and the structure is frozen at every temperature. Anharmonicity, the long free paths of sound waves, any electrons' heat and a film's interfaces are left out.", "known_error": "It usually reads low, and it failed its check on films. For about 55 bulk oxide glasses at room temperature, it gave a median 0.8 of the measured value, and 0.65 to 1.1 for eight in ten. About a quarter of those were measured as diffusivities, which we multiplied by our own heat capacities. For 19 oxide and nitride films the median was 0.8 too, but that range was 0.5 to 1.6, and it predicted the changes between one laboratory's films no better than assuming none. In–Zn and In–Ga–Zn oxides read 0.45 to 0.75, and no oxide of Hf or Zr could be checked. Other temperatures are nearly unchecked, and the cold values can be much lower still, as Si₃N₄'s was at 100 K.", "at_300_k_w_per_m_k": 0.679, "along_x_y_and_z_at_300_k_w_per_m_k": [0.699, 0.661, 0.676], "by_temperature_w_per_m_k": {"100 K": 0.388, "150 K": 0.511, "200 K": 0.591, "250 K": 0.643, "300 K": 0.679, "400 K": 0.721, "500 K": 0.744, "600 K": 0.758}}, "dielectric_response": {"method": "Perturbation theory in r²SCAN+rVV10 by our DFT code, on a shifted 2×2×2 mesh, with the ions' part from the harmonic modes at Γ. One soft mode can dominate that part in a cell.", "known_error": "These weren't themselves checked against measurements. In 356 oxide cells both constants were a median 2% above those of a method in VASP, whose static constant erred by about 25% against measured oxides. That one was 1.6 to 1.8 times too high for five of nine films with much La or Zr, and only 0.4 to 0.6 of the four highest measured constants, those of Nb₂O₅, SrTa₂O₆, LaLuO₃ and a bismuth borate.", "electronic_dielectric_constant": 3.66, "static_dielectric_constant": 20.0, "mean_born_charges_e": {"Al": 2.58, "La": 3.92, "O": -2.32, "Sr": 2.49}}, "run_times": ["r²SCAN+rVV10 relaxation, perturbation theory with a field and Allen–Feldman sums in our DFT code (99 atoms): 602 s on 16 vCPUs (AMD EPYC)."]}